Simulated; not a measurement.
{"formula": "CeSi", "space_group": "Pnma", "property": "a calculation that gave no result", "of": "relaxed structure and ground state", "method": {"name": "PBE0", "program": "dft", "in_general": "The crystal is relaxed with density functional theory in a plane-wave PAW code, using PBE0, a hybrid functional with a quarter of exact exchange, with spin. DFT starts from a learned potential's guess (PET-MAD or PET-OMat) where that lies near the starting structure, and from the starting structure too where the guess goes far. A few collinear magnetic orders are tried wherever a moment survives, and the relaxation keeps the starting symmetry unless such an order lowers it. All this is at 0 K, for perfectly ordered crystals, without zero-point energy, spin–orbit coupling, a Hubbard U or long-range dispersion forces. Here r²SCAN relaxes each crystal first and searches its magnetic orders. PBE0 then relaxes it again on a coarser k-mesh, and its energy is corrected to the usual mesh by the change that r²SCAN shows between the two. In HSE06, where we tested it, that leaves an error of about 2 meV per atom in an insulator, and up to 20 in a metal. Where both functionals give a crystal no moments and a gap of over 0.15 eV, and r²SCAN shows that the coarser mesh displaces its structure, that is corrected in the same way."}, "notes": ["Its times may leave out other runs that it had begun."], "structure": {"relaxed_in": null, "starting_structure": "a measured one from the Crystallography Open Database", "before_relaxation": {"space_group": "Pnma", "cell": {"a": 8.3, "b": 3.955, "c": 5.952}, "sites": [["Ce", "4c", 0.1794, 0.25, 0.113], ["Si", "4c", 0.0336, 0.25, 0.6205]]}}, "notes_on_the_results": {"notes": ["The electrons did not reach self-consistency."]}, "run_times": {"this_calculation": ["r²SCAN single point, 13 runs (8 atoms): from 26 s (168 k-points, light settings) to 2.6 min (168 k-points, spin-polarised, light settings) on 4 vCPUs (AMD EPYC), summing to 18 min.", "r²SCAN single point, 11 runs (spin-polarised): from 36 s (16 atoms, 90 k-points, light settings) to 30 min (16 atoms, 216 k-points) on 16 vCPUs (AMD EPYC), summing to 67 min.", "r²SCAN relaxation (8 atoms, 210 k-points, spin-polarised, 5 steps): 72 s on 16 vCPUs (AMD EPYC).", "r²SCAN relaxation, 2 runs (16 atoms, spin-polarised): 16 min (120 k-points, 5 steps) and 36 min (216 k-points, 7 steps) on 32 vCPUs (AMD EPYC).", "r²SCAN single point, with its SCF unconverged (32 atoms, 56 k-points, spin-polarised, light settings): 3.9 min on 16 vCPUs (AMD EPYC).", "r²SCAN relaxation, with its SCF unconverged, 2 runs (16 atoms, spin-polarised): 3.2 min (120 k-points) and 4.8 min (216 k-points) on 16 vCPUs (AMD EPYC).", "PBE0 single point, 2 runs (8 atoms, 126 k-points, spin-polarised): 12 to 24 min each on 16 vCPUs (Intel Xeon).", "PBE0 single point, 2 runs (16 atoms, 63 k-points, spin-polarised): 39 to 59 min each on 32 vCPUs.", "PBEsol+U single point, 4 runs (spin-polarised): from 9 s (8 atoms, 18 k-points) to 6.3 min (16 atoms, 8 k-points) on 4 vCPUs, summing to 12 min.", "PBEsol+U search for the lowest filling of the orbitals, 2 runs (spin-polarised, light settings): 27 s (8 atoms, 18 k-points) and 2.4 min (16 atoms, 8 k-points) on 4 vCPUs.", "PBE0 relaxation, with its SCF unconverged, 2 runs (8 atoms, 126 k-points, spin-polarised): 2.6 to 3.1 min each on 16 vCPUs.", "Together these used 115 vCPU-hours."]}}